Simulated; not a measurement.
{"formula": "BaTiO3", "space_group": "Amm2", "property": "point defect", "of": {"defect": "Ta on Ti's site"}, "method": {"name": "r²SCAN supercell at one k-point, searched from several starting structures in PBEsol, relaxed in VASP, given its energies by single points in our DFT code, corrected for its size, and set against HSE06's band edges, with VASP's changes of energy in a larger supercell of 130 atoms", "program": "VASP 6.6.1 for the supercells' structures, with our DFT code for their energies, our DFT code for the band edges and the permittivity, and pydefect 0.10.1 for the correction", "known_error": "Twenty donors' levels were 0.15 eV from measured ones on average, but the seven deeper than 0.1 eV were 0.4 off and the worst 1.4; formation energies were 0.5 eV off for Schottky and Frenkel pairs, nearly all in halides, and a like calculation of neutral oxygen vacancies was 0.8 eV off; those tests had no larger supercell. All those tests but the oxygen vacancies' had VASP's energies for the supercells, and not our DFT code's. The cells weren't relaxed again in our DFT code, which would usually change the energies only slightly."}, "notes": ["Charges from +1 to −1 were calculated, in a supercell of 60 atoms whose images lie 9.8 Å apart. There, at one mean-value k-point, away from Γ, VASP relaxed ten defect structures with PBEsol, and then, with r²SCAN, the best at each charge that the defect held. A relaxation stops, often at its first step in the second functional, once it is predicted to gain under 4 meV more in the first or 8 meV in the second, and that gain is counted. One that runs out of steps may have up to 50 meV left. The size correction (after Kumagai and Oba) uses a static permittivity taken as 22 to over 200 by axis. In our DFT code's perturbation theory with r²SCAN a polar vibration is imaginary, at 74i cm⁻¹, so the crystal has no static permittivity of its own, and that vibration is taken as real and very soft.", "Only the nearest neighbours are listed, so longer bonds may be left out. In such a compound of Ti, HSE06's gap may be too wide as well as too narrow, and the levels' depths err with it. The edges' error also passes into the formation energies of charged states, and of those with a shallow or localised carrier.", "The remaining notes are on the crystal's structure and ground state.", "The gap in r²SCAN is typically 20 to 30% too narrow, by our tests."], "caution": "Some of these results are doubtful; see the notes after them.", "structure": {"cell": {"a": 3.963, "b": 5.716, "c": 5.749}, "sites": [["Ba", "2a", 0, 0, 0], ["Ti", "2b", 0.5, 0, 0.4844], ["O", "2a", 0, 0, 0.5181], ["O", "4e", 0.5, 0.243, 0.2713]], "relaxed_in": "r²SCAN", "starting_structure": "a measured one from the Crystallography Open Database"}, "values": {"host_band_gap_eV": 3.75, "stable_charges": [1, 0], "further_charges_may_be_stable": true, "transition_levels": [{"charges": "+1/0", "above_valence_band_eV": 3.7, "below_conduction_band_eV": 0.04}], "formation_energy_with_fermi_level_at_valence_band_top_eV": {"+1": -3.34, "0": 0.36}, "formation_energy_with_fermi_level_in_mid_gap_eV": -1.47, "growth_for_these_energies": {"favours_the_defect": "most", "chemical_potentials_from_elements_at_0_K_eV": {"Ta": 0.0, "Ti": -0.64}, "in_equilibrium_with": ["solid Ba₃Ti₂TaO₉ (structure by analogy)"]}, "unpaired_electrons": {"+1": 0, "0": 1}}, "ground_state": {"method": "r²SCAN", "program": "our DFT code", "energy_above_hull_meV_per_atom": 0, "magnetic_order": "none"}, "notes_on_the_results": {"notes": ["By its imaginary polar vibration the perfect crystal would distort at 0 K, and these numbers are for the undistorted form.", "Aligned by the mean electrostatic potential, HSE06's valence-band top lies 0.71 eV below r²SCAN's, and its conduction-band bottom 0.42 eV above r²SCAN's, whose gap is 2.62 eV with the supercell's settings. Unless it is said below, a deep level stays put while those edges move, so its depth changes by that edge's shift.", "The formation energies and levels are from single points in our DFT code with r²SCAN, at the same k-point, on the structures that VASP relaxed: the perfect cell's and the defect's at a charge of +1, and also as the trapped electron distorts it. The elements' energies are our DFT code's too, as the chemical potentials are. The structures, the spins, the orbitals that decide which states count and the changes in the larger supercell are VASP's. So are r²SCAN's own gap and band edges above.", "With r²SCAN, VASP also relaxed the states that are stable or nearly so in a larger supercell, of 130 atoms whose images lie 12.6 Å apart, and corrected them likewise. That changed their energies by 0.00 eV at +1 and +0.05 eV at 0 with the electron trapped. The results include those changes, while the structures and any other state's energy are the first cell's. Counting from the valence-band top, the first cell alone gave (+1/0) at 3.65 eV.", "At the level (+1/0) the electron is localised on a single Ti (one with 6 O neighbours), though it is at the point of spreading. Its energy is taken from the orbital that it fills, in the distorted cell with that orbital empty, since r²SCAN would spread it out, and moves with the conduction-band bottom from r²SCAN to HSE06. It isn't known whether the defect can turn negative, since no starting structure put a second electron into the first one's distortion.", "At a charge of +1, it has 6 O at 1.94 to 2.08 Å, where Ti had 6 O at 1.85 to 2.21 Å. At a charge of 0 the defect has the localised electron. 52% of its orbital is on one Ti, with 17% in all on two more Ti nearby. The first Ti's 6 bonds to O, of 1.87 to 2.18 Å, change by between −0.07 and +0.17 Å.", "Where Ta has a partly filled d or f shell, its levels are less sure, since r²SCAN misplaces such a shell. At a charge of −1 the extra electrons spread widely from each of the search's usual starting structures that settled in PBEsol, whose conduction band lies too low. So four distorted starting structures were relaxed again at a k-point where that band lies 0.16 eV higher. None gave a settled structure with those electrons localised in the gap. A DX centre isn't ruled out.", "These further numbers aren't settled. The distortion that traps the electron costs 0.50 eV, so that its light would peak at 3.21 eV.", "O₂ is taken as no richer than at 1000 K and 1 bar, and all else is at 0 K. With the Fermi level less than 3.34 eV above the valence-band top its energy is below zero, so it would form until it had pushed the Fermi level back."]}, "run_times": {"this_property": ["Our DFT code, r²SCAN single point, 5 runs: from 5 s (5 atoms, 128 k-points) to 57 s (60 atoms, 1 k-point, charged cell) on 4 vCPUs, summing to 2.2 min.", "Our DFT code, HSE06 single point with band energies (5 atoms, 128 k-points, bands at 1 k-point): 14 s on 16 vCPUs (AMD EPYC).", "Our DFT code, r²SCAN single point with band energies, 2 runs (5 atoms, 250 k-points): 5 s (bands at 4 k-points) and 5 s (bands at 22 k-points) on 4 vCPUs (AMD EPYC).", "Our DFT code, r²SCAN DFPT Γ-point phonons, permittivity and Born charges with their ground state (5 atoms, 128 k-points, further k-points of its own for the field's response): 18 s on 4 vCPUs (AMD EPYC).", "pydefect, finite-size charge corrections, 19 runs: 2 to 3 s each on 4 vCPUs (AMD EPYC), summing to 44 s.", "Its runs, timed or not, include those on the perfect crystal, and any on an element, but not those behind its hull of competing phases."]}}